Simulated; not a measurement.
{"formula": "Cs2AgBaBr5", "space_group": "Cmc2_1", "property": "relaxed structure and formation energy", "method": {"name": "r²SCAN+rVV10", "program": "dft"}, "notes": ["A learned potential took the relaxation's first steps, and DFT finished it. No distortion of lower symmetry was looked for, except any that an order of spins or orbitals brings, so the crystal may be unstable against one.", "The hull is built from a list of measured and predicted phases of these elements, in the same method. Most of those were relaxed by a learned potential and then loosely by DFT, which in a few left the potential's cell as it was.", "In our tests the cohesive energies of 22 transition metals missed by 0.4 eV per atom on average, and a compound carries its elements' errors in proportion.", "A label such as Cs1 counts that element's sites, in the structure's order.", "Our list of phases has no other structure of this formula, so none was compared.", "r²SCAN+rVV10 puts Cu's and Ag's filled d levels too high, so such a compound's gap is typically 1 to 2 eV too narrow, and can close."], "structure": {"cell": {"a": 4.776, "b": 19.835, "c": 14.478}, "sites": [["Cs", "4a", 0, 0.1115, 0], ["Cs", "4a", 0, 0.1269, 0.3517], ["Ag", "4a", 0, 0.4614, 0.273], ["Ba", "4a", 0, 0.1869, 0.6629], ["Br", "4a", 0, 0.0246, 0.686], ["Br", "4a", 0, 0.2959, 0.0176], ["Br", "4a", 0, 0.319, 0.3153], ["Br", "4a", 0, 0.3447, 0.6755], ["Br", "4a", 0, 0.4878, 0.9407]], "relaxed_in": "r²SCAN+rVV10", "before_relaxation": {"source": "a calculated one from the Alexandria database", "space_group": "Cmc2_1", "cell": {"a": 4.836, "b": 20.76, "c": 15.278}, "sites": [["Cs", "4a", 0, 0.1105, 0], ["Cs", "4a", 0, 0.1235, 0.3448], ["Ag", "4a", 0, 0.4514, 0.2617], ["Ba", "4a", 0, 0.1909, 0.6568], ["Br", "4a", 0, 0.0338, 0.6766], ["Br", "4a", 0, 0.2985, 0.0154], ["Br", "4a", 0, 0.3156, 0.3026], ["Br", "4a", 0, 0.3435, 0.6708], ["Br", "4a", 0, 0.4944, 0.919]]}}, "values": {"formation_energy_eV_per_atom": -1.829, "energy_above_hull_meV_per_atom": 41, "cohesive_energy_eV_per_atom": 3.42, "band_gap_eV": 3.18, "gap_is_direct": true, "least_direct_gap_eV": 3.18, "density_g_per_cm3": 4.41, "volume_Å3_per_atom": 38.1, "magnetic_order": "none", "dimensions_of_bonding": 3, "is_polar": true, "nearest_neighbours_Å": {"Ag–Br": 2.63, "Ba–Br": 3.14, "Cs–Br": 3.53}, "neighbours": {"Cs1 and Cs2": "8 Br at 3.53 to 3.85 Å", "Ag": "4 Br (1 at 2.63, 2 at 2.71 and 1 at 2.89 Å) [AgBr₄, with angles of 100, 101, 113 and 123°]", "Ba": "6 Br at 3.14 to 3.25 Å [BaBr₆ octahedron, angles 84 to 100°]", "Br1": "2 Ag at 2.71 Å (123° apart), 1 Ba at 3.24 Å and 2 Cs at 3.81 and 3.85 Å", "Br2": "2 Ba at 3.20 Å (97° apart) and 3 Cs (1 at 3.67 and 2 at 3.72 Å)", "Br3": "1 Ag at 2.89 Å, 2 Ba at 3.25 Å and 3 Cs (2 at 3.84 and 1 at 3.85 Å)", "Br4": "1 Ba at 3.14 Å and 4 Cs (2 at 3.54 and 2 at 3.59 Å)", "Br5": "1 Ag at 2.63 Å and 4 Cs (2 at 3.53 and 2 at 3.54 Å)"}, "lowest_mixture_of_other_formulas": [{"formula": "CsAgBr2", "space_group": "Cmcm", "share_of_atoms": 0.444, "formation_energy_eV_per_atom": -1.254, "structure_is_from": "the Materials Project"}, {"formula": "CsBa2Br5", "space_group": "P2_1/c", "share_of_atoms": 0.444, "formation_energy_eV_per_atom": -2.438, "structure_is_from": "the Materials Project"}, {"formula": "CsBr", "space_group": "Pm-3m", "share_of_atoms": 0.111, "formation_energy_eV_per_atom": -2.06, "structure_is_from": "the Materials Project"}], "energy_above_that_mixture_meV_per_atom": 41}, "notes_on_the_results": {"notes": ["Through its 4 Br, Ag shares edges with 2 Ba, and corners with 2 Ag (Ag–Br–Ag 123°). Through its 6 Br, Ba shares edges with 2 Ag and 2 Ba. That count leaves out Cs.", "The formation energy is relative to bcc Cs, fcc Ag, bcc Ba and solid Br₂.", "No moments survive from a start with parallel spins.", "The band gap is direct, at Γ."], "on_the_method": {"known_error": "On compounds with a large volume per atom in our tests, it missed measured formation enthalpies by 0.06 eV per atom and volumes by 1.7% on average. Its competing phases and elements may have used any of our builds. Put on one zero, their energies agreed within 0.13 meV per atom in nine of ten, but about one magnetic run in fifty ended in another state."}}, "run_times": {"relaxation_and_ground_state": ["The learned potential PET-MAD, first guess at the structure, which DFT may not use (18 atoms): 13 s on 4 vCPUs (AMD EPYC).", "r²SCAN+rVV10 single point (18 atoms, 20 k-points, spin-polarised): 27 s on 16 vCPUs (Intel Xeon).", "r²SCAN+rVV10 relaxation, 2 runs (18 atoms): 20 s (81 k-points, 2 steps) and 61 s (20 k-points, 8 steps) on 16 vCPUs (Intel Xeon).", "r²SCAN+rVV10 single point with band energies (18 atoms, 20 k-points, bands at 28 k-points): 38 s on 16 vCPUs (Intel Xeon).", "r²SCAN+rVV10 single point with band energies (18 atoms, 20 k-points, bands at 5 k-points): 39 s on 4 vCPUs (Intel Xeon).", "Together these used 42 vCPU-minutes."]}}